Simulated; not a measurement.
{"formula": "Bi12GeO20", "space_group": "I23", "property": "the gap and the moments in a hybrid functional", "method": {"name": "a hybrid functional, starting from the crystal as relaxed in r²SCAN", "program": "dft", "settings": {"hybrid": "r2SCAN0"}, "run_in": "r²SCAN0", "as_run": ["The DFT code calculated the crystal as relaxed in r²SCAN, with no atom moved, in r²SCAN0, which has 25% exact exchange at every range, with the rest of exchange and correlation from r²SCAN."], "in_general": "Bands and any moments are made self-consistent in the hybrid from the ground state's magnetic order, with atoms held and without spin–orbit coupling. The less a crystal screens, the more exact exchange it needs. In our tests against 125 nonmagnetic solids' measured gaps, HSE06 was mostly nearer where PBE0 gave under 5 eV, which averaged 0.5 too wide. PBE0 was nearer above. Beyond 6.5 eV both fell short. The DFT code gives the levels and the moments, and our own scripts find the band edges among them.", "caveats": ["Spin–orbit coupling, which is left out, may narrow this gap. In our tests on 266 insulators with bismuth, pooled over methods from PBE and r²SCAN to hybrids and G₀W₀, it took 0.45 eV off the gap in the median, and up to 1.7."]}, "notes": ["The DFT code calculated the crystal as relaxed in r²SCAN, with no atom moved, in r²SCAN0, which has 25% exact exchange at every range, with the rest of exchange and correlation from r²SCAN."], "values": {"band_gap_by_r²SCAN0_in_eV": 4.62}, "structure": {"cell": {"a": 10.191}, "sites": [["Bi", "24f", 0.0165, 0.1762, 0.6813], ["Ge", "2a", 0, 0, 0], ["O", "8c", 0.1003, 0.1003, 0.1003], ["O", "8c", 0.3049, 0.3049, 0.3049], ["O", "24f", 0.0127, 0.3663, 0.2515]], "relaxed_in": "r²SCAN", "starting_structure": "a measured one from the Crystallography Open Database"}, "notes_on_the_results": {"notes": ["Band gap (r²SCAN0): 4.62 eV, indirect, from Γ to H. The least direct gap is 4.97 eV, at a point near k = (0.6, 0, 0). Spin–orbit coupling, which is left out, may narrow this gap. In our tests on 266 insulators with bismuth, pooled over methods from PBE and r²SCAN to hybrids and G₀W₀, it took 0.45 eV off the gap in the median, and up to 1.7. r²SCAN's own gap is 2.94 eV, and its least direct gap is 3.28 eV. Here k is in the reciprocal axes of the conventional cell."]}, "run_times": {"this_calculation": ["r²SCAN0 single point with band energies (33 atoms, 3×3×3 k-mesh, bands at 4 k-points): 4.7 min on 16 vCPUs (Intel Xeon)."]}}